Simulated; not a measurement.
{"formula": "Sr2CrMoO6", "space_group": "C2/m", "property": "magnetic ordering temperature, exchange couplings and magnons", "method": {"name": "r²SCAN+U (U = 1 eV on Cr and 2.7 eV on Mo) fit to collinear orders' energies, with a classical Monte Carlo", "program": "The DFT code and UppASD 6.0.2", "known_error": "On oxides and fluorides with a U it was mostly too low, and came within a quarter of the measured ordering temperature for 7 of 9 in our first test but only 1 of 11 in a second, where it gave 0.1 to 2 times the measured one, and it was far too high for a ferromagnetic iodide."}, "notes": ["The couplings are from the energies of collinear orders, with the relaxed crystal held. 24 runs were made, in cells of up to 40 atoms. The k-meshes have 36 to 72 points.", "The magnons are from linear spin-wave theory without anisotropy.", "The Curie–Weiss temperature is much rougher than an ordering temperature, and can have the wrong sign where couplings compete.", "A coupling's neighbours are the number of such pairs that an atom of its first site has, on average.", "With a U the couplings and magnons may still be too strong. Classical spins order too low, which can hide that in the temperature.", "The remaining notes are on the crystal's structure and ground state.", "The gap in r²SCAN+U may be too narrow, but a U on Mo or W can also open a gap in a crystal that is really a metal.", "r²SCAN+U can choose the wrong magnetic order, or give one to a crystal that really has none.", "With a U, an order of the d orbitals can distort a crystal far more than it really does."], "structure": {"cell": {"a": 9.513, "b": 5.594, "c": 5.609, "beta": 126.12}, "sites": [["Sr", "4i", 0.2502, 0, 0.7525], ["Cr", "2a", 0, 0, 0], ["Mo", "2d", 0, 0.5, 0.5], ["O", "4i", 0.2542, 0, 0.289], ["O", "8j", 0.0187, 0.2486, 0.7704]], "relaxed_in": "r²SCAN+U (U = 1 eV on Cr and 2.7 eV on Mo)", "starting_structure": "a calculated one from the Open Quantum Materials Database"}, "values": {"neel_temperature_K": 242, "mean_field_temperature_K": 337, "curie_weiss_temperature_K": -282, "model_keeps_the_order": true, "magnon_bandwidth_meV": 131, "fastest_magnon_speed_km_per_s": 29, "slowest_magnon_speed_km_per_s": 20, "mean_spins_with_what_they_induce_μB": {"Cr": 3.0, "Mo": 1.0}, "chief_couplings": [{"pair": "Cr–Mo", "distance_Å": 3.84, "neighbours": 2, "spins": "parallel", "J_meV": 4.3}, {"pair": "Cr–Mo", "distance_Å": 3.96, "neighbours": 4, "spins": "opposed", "J_meV": -16.7}, {"pair": "Cr–Cr", "distance_Å": 5.52, "neighbours": 8, "spins": "opposed", "J_meV": -4.5}, {"pair": "Cr–Cr", "distance_Å": 7.68, "neighbours": 2, "spins": "parallel", "J_meV": -2.3}, {"pair": "Mo–Mo", "distance_Å": 5.6, "neighbours": 2, "spins": "parallel", "J_meV": -4.7}, {"pair": "Mo–Mo", "distance_Å": 5.6, "neighbours": 2, "spins": "parallel", "J_meV": -2.7}]}, "ground_state": {"method": "r²SCAN+U", "program": "dft", "energy_above_hull_meV_per_atom": 0, "magnetic_order": "antiferromagnetic"}, "notes_on_the_results": {"notes": ["They are fitted to E = −Σ J e·e over pairs of unit vectors, so a positive J favours parallel spins. There are 14 couplings, out to 7.7 Å, which take in those of longer bonds. Of the couplings, 7 are too small to tell from none, and taken as none. The fit has no separate term for one bond within that reach. The fit misses the energies by 0.59 meV per spin, where those energies span 85 meV per spin.", "All of one atom's couplings add up to: Cr +107, Mo +60.5 meV. In such a sum each counts as positive where it favours this order. In the model, parallel spins lie 85 meV per spin above this order, with the structure held.", "In the model this order is stable against every small turn, so no spiral, canting or other order lies lower.", "With the same couplings, quantum spins that all had one S would have mean-field and Curie–Weiss temperatures (S + 1)/S times as large as these classical ones. But the model's moments differ in size, and if the real spins do too, no such factor holds.", "The remaining notes are on the crystal's structure and ground state.", "The crystal's relaxation began in space group Fm-3m with 10 atoms in the primitive cell, and didn't keep that symmetry."]}, "run_times": {"this_property": ["r²SCAN+U single point, 24 runs (spin-polarised): from 24 s (20 atoms, 72 k-points) to 2.1 min (40 atoms, 36 k-points) on 16 vCPUs, summing to 26 min.", "UppASD, classical Heisenberg Monte Carlo temperature scan with the model's ground state and spin waves (4 spins and 26 couplings per cell, supercells of some thousands of spins): 25 s on 16 vCPUs (AMD EPYC).", "Together these used 6.9 vCPU-hours."]}}